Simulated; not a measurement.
{"formula": "Hf6MoPd", "space_group": "I4/mmm", "property": "electric field gradients and quadrupole couplings", "method": {"name": "r²SCAN", "program": "our DFT code", "known_error": "In our tests on 74 crystals, 83 quadrupole couplings of various elements lay typically 10% from the measured ones, and within 25% four times in five, though small ones can be far off."}, "notes": ["The gradients are for atoms at rest. Vzz is the tensor's principal value of largest size. A coupling is the size of eQVzz/h, for the isotope's tabulated quadrupole moment Q (Stone, IAEA, INDC(NDS)-0833, 2021). A site's number counts its element's sites in the structure's order.", "Spin–orbit coupling is left out, which can move the gradients at and beside Hf. In our tests it moved some heavy elements' by next to nothing, and Bi's in Bi₂Se₃ by over half.", "The gradient at Pd is what is left of large parts that cancel. In our repeats of gradients over 0.3 × 10²¹ V/m² that passed our other checks, our DFT code's and VASP's sizes differed by over a quarter at 3 of 36 sites of Pd and 12 of 55 of Pt."], "caution": "Some of these results are doubtful; see the notes after them.", "values": {"sites": {"Hf1": {"Vzz_1e21_V_per_m2": 6.7, "asymmetry": 0.0, "Vzz_axis": "along c", "isotope": "177Hf", "quadrupole_coupling_size_MHz": 546, "highest_NQR_line_MHz": 117}, "Hf2": {"Vzz_1e21_V_per_m2": -2.45, "asymmetry": 0.5, "Vzz_axis": "at right angles to c", "isotope": "177Hf", "quadrupole_coupling_size_MHz": 200, "highest_NQR_line_MHz": 41.7}, "Mo": {"Vzz_1e21_V_per_m2": -5.34, "asymmetry": 0.0, "isotope": "95Mo", "quadrupole_coupling_size_MHz": 2.84, "highest_NQR_line_MHz": 0.853}, "Pd": {"Vzz_1e21_V_per_m2": 4.21, "asymmetry": 0.0, "isotope": "105Pd", "quadrupole_coupling_size_MHz": 67.2, "highest_NQR_line_MHz": 20.2}}}, "structure": {"cell": {"a": 4.651, "c": 14.865}, "sites": [["Hf", "4e", 0, 0, 0.2446], ["Hf", "8g", 0, 0.5, 0.1104], ["Mo", "2a", 0, 0, 0], ["Pd", "2b", 0, 0, 0.5]], "relaxed_in": "r²SCAN", "starting_structure": "a calculated one from the Alexandria database"}, "ground_state": {"method": "r²SCAN", "program": "our DFT code", "energy_above_hull_meV_per_atom": 80, "magnetic_order": "none"}, "notes_on_the_results": {"notes": ["At Mo and Pd, a coarser mesh of k-points may change the gradient by up to a quarter, or by 0.04 × 10²¹ V/m² where it is small."]}, "run_times": {"this_property": ["Our DFT code, r²SCAN single point with electric field gradients (8 atoms, 2,700 k-points): 24 s on 16 vCPUs (Intel Xeon).", "Our DFT code, r²SCAN single point with electric field gradients (8 atoms, 1,200 k-points): 66 s on 4 vCPUs (Intel Xeon).", "Together these used 11 vCPU-minutes."]}}